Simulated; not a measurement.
{"formula": "AgOCN", "space_group": "P2_1/m", "property": "refractive index and optical absorption", "method": {"name": "r²SCAN+rVV10 by independent particles, moved to HSE06's gap, without excitons, local fields, phonons or spin–orbit coupling", "program": "dft", "known_error": "In our tests on 54 crystals with direct gaps over 1.2 eV, it missed the refractive index measured below the gap by 3% on average, while Abbe numbers were about a quarter too high, and absorption near the edge was often only half the measured."}, "notes": ["Local fields would lower the index and the absorption most for light polarised perpendicular to its chains.", "The remaining notes are on the crystal's structure and ground state.", "r²SCAN+rVV10 puts Cu's and Ag's filled d levels too high, so such a compound's gap is typically 0.6 to 1.1 eV too narrow, and can close."], "caution": "The crystal's structure or ground state is in some doubt; see the notes after the results.", "values": {"refractive_index_at_long_wavelengths": 1.89, "electronic_permittivity": 3.57, "refractive_index_at_589_nm": 1.93, "refractive_index_at_589_nm_by_polarisation": {"at 23° from a": 1.74, "along b": 1.8, "at 20° from c": 2.21}, "birefringence_at_long_wavelengths": 0.449, "birefringence_at_589_nm": 0.473, "abbe_number": 34, "onset_of_direct_absorption_at_1_per_μm_eV": 5.16, "onset_above_band_gap_eV": 0.71, "onset_of_direct_absorption_at_10_per_μm_eV": 5.49, "direct_absorption_at_589_nm_per_μm": 0, "efficiency_of_an_ideal_solar_cell_0.5_μm_thick_by_direct_absorption_percent": 0.0}, "structure": {"cell": {"a": 3.275, "b": 6.113, "c": 5.605, "beta": 86.42}, "sites": [["Ag", "2a", 0, 0, 0], ["C", "2e", 0.3187, 0.25, 0.4239], ["O", "2e", 0.4404, 0.25, 0.6192], ["N", "2e", 0.2046, 0.25, 0.2248]], "relaxed_in": "r²SCAN+rVV10", "starting_structure": "a measured one from the Crystallography Open Database"}, "ground_state": {"method": "r²SCAN+rVV10", "program": "dft", "energy_above_hull_meV_per_atom": 241, "magnetic_order": "none"}, "notes_on_the_results": {"notes": ["Every transition is moved up by 1.17 eV, which makes the least direct gap 4.60 eV, as in HSE06. The band gap in HSE06 is 4.45 eV, and without phonons nothing is absorbed between the two.", "The transition across r²SCAN+rVV10's least direct gap, at Γ, is forbidden or nearly so: its Kane energy 2|p|²/m is under 0.01 eV. The first transition at that point whose mean Kane energy is 1 eV or more lies 1.85 eV higher.", "Direct absorption that is under 1 per μm, but can still matter in a thick piece, begins at the least direct gap of 4.60 eV.", "Some polarisation reaches 1 per μm at 5.05 eV, and at 5.28 eV all of them do, a spread of 0.23 eV.", "Up to 12 eV, the mean ε₂, smoothed, has peaks of 2.8 at 6.2 eV and 7.0 at 8.6 eV.", "The onsets share the error of HSE06's gap. In our tests on crystals other than halides to which it gave 4 to 6 eV, HSE06 missed 14 measured band gaps by 0.4 eV on average, nearly always too narrow, and 28 edges of absorption by as much, either way.", "The remaining notes are on the crystal's structure and ground state.", "Its volume ends 6% smaller than in the measured structure from which it began. The calculation leaves out thermal and zero-point expansion.", "Learned potentials relaxed some other structures of this formula and put them higher, and DFT didn't calculate them, so one may still be lower."]}, "run_times": {"this_property": ["HSE06 single point with band energies (8 atoms, 54 k-points, bands at 1 k-point): 20 s on 16 vCPUs (AMD EPYC).", "r²SCAN+rVV10 single point with independent-particle optics, 2 runs (8 atoms, 160 k-points): 13 s (1 k-point for the optics, 14 empty bands) and 4.0 min (25 empty bands) on 4 vCPUs.", "Together these used 22 vCPU-minutes."]}}